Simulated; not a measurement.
{"fragment": "Ir(acac)(CO)2", "formula": "IrC7H7O4", "covered_by": "O*, 14 in the cell, or 7.7 a nm²", "abbreviations": {"acac": "acetylacetonate, C5H7O2"}, "face": "Ir(211)", "about": "Part of a network of reactions for the thermal atomic layer deposition of Ir on itself. The slab was cut from the crystal at rev-vdW-DF2's lattice (a = 3.859 Å), and is 8.5 Å thick, with its lowest 50% of atoms held. It has (111) terraces three atoms wide, between (100) steps. In rev-vdW-DF2's tests of this slab with Cl, CO and an adatom, a finer k-mesh than the energies' moved an energy of adsorption by up to 0.008 eV (0.4%), a wider cell (where the site was the same) by 0.009 eV (0.5%), and more held layers by 0.02 eV (1.2%), where the percentages are of those energies' mean size.", "method": "Plane-wave PAW DFT in our DFT code. rev-vdW-DF2 made the structures and vibrations, from starts that learned potentials proposed, and r²SCAN+rVV10, optB88-vdW and RPBE are single points on those structures. optB88-vdW is close kin to rev-vdW-DF2, so their agreement shows little. RPBE has no dispersion, so it binds large fragments too weakly, to the slab and to each other. A star marks what is adsorbed. Energies are electronic, with no zero-point energy unless they say so. PET-MAD ran with D3 dispersion. The slab is Ir120, with its lowest 60 atoms held, in a cell of 1.82 nm² by 27.5 Å, with a dipole correction. Its k-mesh is 2×2 shifted for structures and 2×2 shifted for energies, which are extrapolated from a Gaussian smearing of 0.2 eV. Each energy had a search for lower electronic states. rev-vdW-DF2's also tested for a magnet, and the other methods have spin only where it found one. In a bond or a structure the slab's atoms are marked (s) and the layer's (l), and z is from the slab's highest atom under the layer alone. Atoms count as bonded within 1.22 times the sum of their covalent radii plus 0.1 Å, and hollows of different stacking aren't told apart. Wavenumbers are with the slab held still, so by the reduced mass the stretch of a bond to one of its atoms is too low, by up to about half where that atom is much the lighter. The layer is held still too, so the stretch of a heavy atom's bond to one of its light atoms can be several times too low. The layer's copies are spectators, and whatever the equation names is added to them. Every structure has that same count, which stay whole on the slab but are arranged anew, and its energy is taken against the layer alone, as its own search arranged it, which needn't be the lowest way. What is added can squeeze the spectators into the rest of a small cell, which can cost more than on a wide face at this coverage. Only a metal atom that is added, bare or in a complex, may bond to spectators, and not if one of its ligands is their like. Any other bond to one counts as another species, and so as another step. Whether such a layer would form, or last at a process's temperature, isn't tested here.", "the_layer_alone_in_rev-vdW-DF2": {"copies_by_their_bonds": {"O to 2 Ir": 10, "O to 3 Ir": 4}}, "known_errors": ["Against 9 binding energies of H, O and small molecules on Ru, Rh and Ir, derived from measurements, the mean absolute error was 0.33 eV (29% of the mean size) in rev-vdW-DF2, 0.49 (43%) in r²SCAN+rVV10, 0.33 (29%) in optB88-vdW and 0.29 (25%) in RPBE. In rev-vdW-DF2, all of them were too strong. RPBE's error is mostly that of NH₃ and two alkanes, which it binds too weakly or not at all. In rev-vdW-DF2, 7 differences between them of over 0.2 eV (0.61 on average) were 25% off, and 100% had the right sign. So rev-vdW-DF2 missed our pass mark (0.2 eV and 25%, with differences under 50% off and 85% right in sign). Trends between faces are barely tested. No measured case had a halogen, a precursor or a large ligand, or was on Mo or a compound.", "In all 26 whole reactions that were checked against tabulated enthalpies (of metal halides, carbonyls and RuO₄), all four methods put the way from the gaseous precursor to the film too far uphill, by a mean 1.6 to 1.9 eV a molecule (47% to 57% of the mean size). Their spread doesn't show this error, and how it's shared among the steps is unknown.", "That check is of clean faces. Among spectators only two values were checked, water's binding among O on Ru and CO's barrier to burning among O on Rh (with 0.44 of a layer, against the measured 0.5), and the mean absolute error was 0.18 eV (20% of the mean size) in rev-vdW-DF2, 0.33 (37%) in r²SCAN+rVV10, 0.18 (21%) in optB88-vdW and 0.27 (30%) in RPBE. These are too few for a pass.", "A lower arrangement may exist. A fragment that is no step's reactant has seldom had such a start.", "Of 161 random states and tops on covered faces, a search twice as long from another seed found one lower by over 0.1 eV for 29 (18%), by 1.12 eV at most, and only a higher one for 25. It found one for 1 of the 2 that had none.", "In 14 random cases with no spin in the narrower cells, VASP's r²SCAN+rVV10 gave the saddles' heights over their two ends within 0.008 eV of this program's on average (1.0% of their mean size), and 0.04 eV at worst."], "search": "The learned potential PET-MAD relaxed 56 starts, and then 32 changes to the lowest. The starts brought the free molecule down onto the layer or into a hole in it, or took its poses from the clean face, so a lower form may lie behind a barrier. Some were set aside, as it broke up (10 starts). Another learned potential relaxed the lowest again. DFT relaxed 7 of the proposed structures. The given state is from one that was taken from the path of a step.", "reaction": "Ir(acac)(CO)2(g) → Ir(acac)(CO)2*", "its_energy_eV": {"covered": {"rev-vdW-DF2": -1.34, "r²SCAN+rVV10": -2.25, "optB88-vdW": -1.24, "RPBE": 1.96, "range": "4.21 eV, 248% of their mean size (1.01 eV without RPBE)", "signs": "differ, but only by RPBE's"}, "clean": {"rev-vdW-DF2": -4.36, "r²SCAN+rVV10": -5.1, "optB88-vdW": -4.24, "RPBE": -1.97}}, "rise_from_the_clean_face_eV": {"rev-vdW-DF2": 3.02, "r²SCAN+rVV10": 2.84, "optB88-vdW": 3.0, "RPBE": 3.93, "range": "1.09 eV, 34% of their mean size (0.18 eV without RPBE)", "signs": "agree"}, "entrance": "PET-MAD pressed the molecule through the layer onto the slab and lifted it off in several ways, and DFT relaxed only the highest point of the lowest one or two, with the height of its centre held and springs that keep its bonds from stretching far, which can raise it. A point whose layer then moved by over 0.8 Å is passed over, so the easiest way in may be lower. It lay 3.7 Å from the slab, and at -0.56 eV against the free molecule in rev-vdW-DF2. So no clear barrier over the gas was seen, but the potential may hide one further in. The layer moved by up to 0.3 Å in that relaxation, so a point further in may lie higher.", "in_rev-vdW-DF2": {"bonded": "Ir to 5 Ir; O to 1 Ir; C to 1 Ir (×2)", "bonded_on_the_clean_face": "Ir to 5 Ir; C to 1 Ir (×3); O to 1 Ir", "bonds_to_the_slab_Å": {"Ir1–Ir(s)": [2.65, 2.67, 2.73, 2.77, 2.81], "O7–Ir(s)": [2.1], "C8–Ir(s)": [2.18], "C18–Ir(s)": [1.99]}, "own_bonds_Å": {"C2–C6": 1.49, "C6–O7": 1.27, "C6–C8": 1.46, "C8–C10": 1.48, "C10–C11": 1.5, "Ir1–O15": 2.14, "C10–O15": 1.26, "Ir1–C16": 1.87, "C16–O17": 1.15, "Ir1–C18": 2.12, "C18–O19": 1.17}, "bader_charge_e": 0.07, "bader_charges_e": {"Ir1": 0.49, "C2": -0.0, "C6": 0.79, "O7": -1.06, "C8": -0.14, "C10": 0.83, "C11": 0.01, "O15": -1.04, "C16": 0.98, "O17": -1.07, "C18": 0.85, "O19": -1.05}, "work_function_eV": {"the_layer_alone": 6.82, "with_it": 5.64}, "wavenumbers_cm-1": "47 62 72 87 91 95 101 115 125 128 131 144 189 226 248 261 272 299 373 399 402 453 462 469 478 508 512 585 598 634 776 866 931 957 989 999 1011 1165 1213 1320 1331 1343 1386 1389 1413 1418 1474 1515 1843 2014 2910 2931 2976 2996 3008 3061 3062", "to_the_nearest_spectators_Å": ["H4–O(l) 2.40", "O19–O(l) 2.85", "H14–O(l) 3.11"], "structure_Å": "Ir1 0.00 0.00 0.80; C2 -4.87 1.76 3.14; H3 -5.58 2.56 3.38; H4 -5.40 1.01 2.51; H5 -4.53 1.23 4.04; C6 -3.73 2.28 2.34; O7 -3.83 3.44 1.83; C8 -2.52 1.50 2.10; H9 -2.54 0.50 2.56; C10 -1.24 2.17 2.43; C11 -1.14 3.54 3.03; H12 -1.94 3.74 3.76; H13 -0.15 3.65 3.49; H14 -1.23 4.29 2.23; O15 -0.16 1.56 2.27; C16 -0.03 -1.36 2.09; O17 0.00 -2.19 2.89; C18 2.02 0.39 1.29; O19 2.53 0.43 2.35; Ir(s) 0.35 -1.10 -1.58; Ir(s) -0.17 1.54 -1.45; Ir(s) 2.32 0.62 -0.66; Ir(s) -2.41 1.09 -0.04; Ir(s) -1.88 -1.65 -0.14; Ir(s) -3.06 3.75 -0.09; O(l) -5.72 0.50 0.19; O(l) 5.01 1.20 1.18; O(l) -1.69 6.67 0.28"}, "doubts": ["Some of these results are doubtful; see the notes after them."], "notes_on_the_results": {"doubts": ["In rev-vdW-DF2 3 of 7 starts of Ir(acac)(CO)2* didn't stay as they were. The lowest of those became Ir(acac)(CO)* + CO*, 1.26 eV below the given state, which may be short-lived.", "On PET-MAD 10 of 56 starts of Ir(acac)(CO)2* broke up, so it may split where it reaches the slab, as most of those starts put it in a ready hole in the layer. Its state is only the lowest that stayed whole."]}, "run_times": ["a search for a fragment's layers with the learned potential PET-MAD (158 atoms): 4,424 s on 16 vCPUs (AMD EPYC).", "anneals by molecular dynamics, and relaxations with a learned potential, and not DFT (134 atoms): 85 s on one shared H100.", "relaxations with a learned potential, and not DFT, 2 runs (134 to 153 atoms): 1 to 2 s each on one shared H100.", "rev-vdW-DF2 relaxation of a slab in our DFT code, 11 runs (134 to 153 atoms): 183 to 7,015 s each on 16 vCPUs (AMD EPYC, Intel Xeon).", "rev-vdW-DF2 single point on a slab in our DFT code, with a search for lower electronic states, 8 runs (134 to 153 atoms): 111 to 1,810 s each on 16 vCPUs (AMD EPYC, Intel Xeon).", "a search for a fragment's poses with the learned potential PET-MAD (139 atoms): 2,344 s on 16 vCPUs (Intel Xeon).", "a search for a fragment's poses among spectators with the learned potential PET-MAD (153 atoms): 2,388 s on 16 vCPUs (AMD EPYC).", "r²SCAN+rVV10 single point on a slab in our DFT code, with a search for lower electronic states, 4 runs (134 to 153 atoms): 376 to 2,710 s each on 16 vCPUs (AMD EPYC, Intel Xeon).", "optB88-vdW single point on a slab in our DFT code, with a search for lower electronic states, 4 runs (134 to 153 atoms): 118 to 693 s each on 16 vCPUs (AMD EPYC, Intel Xeon).", "RPBE single point on a slab in our DFT code, with a search for lower electronic states, 4 runs (134 to 153 atoms): 120 to 1,216 s each on 16 vCPUs (Intel Xeon).", "rev-vdW-DF2 force constants of an adsorbate by finite differences in our DFT code, 4 runs (153 atoms): 1,493 to 4,617 s each on 16 vCPUs (AMD EPYC, Intel Xeon).", "rev-vdW-DF2 relaxation with a molecule's height held in our DFT code, with the learned potential PET-MAD choosing the steps (153 atoms): 1,165 s on 16 vCPUs (AMD EPYC)."]}